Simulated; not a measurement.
{"formula": "NpH2", "space_group": "Fm-3m", "property": "phonon-limited electrical resistivity", "method": {"name": "An attempt at harmonic phonons and their coupling to each spin's electrons by linear response in PBEsol, without spin–orbit coupling, and then at the Boltzmann equation with the spins held as they came out, whose result our own script scales to the converged plasma energies", "program": "dft", "known_error": "It leaves out magnons and disorder of the spins, and in our tests it gave 0.24 to 0.79 times the measured resistivities of seven magnets that are ordered at 300 K, and Fe's current a polarisation of 21%, against 77% measured in a film (arXiv:2412.20531), but no crystal in those tests has f electrons among its bands. Those runs had passed the checks that this one failed."}, "notes": ["Magnons and disorder of the spins are left out. They add to the resistivity and mix the two spins' currents, the more so the nearer the ordering temperature is, which isn't calculated here. PBEsol treats the f electrons of Np as ordinary band electrons, which is wrong where they are nearly localised. Spin–orbit coupling, which mixes the spins, is left out too, and may matter with Np.", "These numbers are for spins that are held in order, which can itself make directions differ. If the real crystal orders only below 300 K, or not at all, then at 300 K its current isn't polarised, and any disordered moments may scatter more than the phonons do.", "It's in PBEsol since we don't run r²SCAN's linear response on magnets.", "The remaining notes are on the crystal's structure and ground state.", "A real form can lie above another if it is made at high pressure or temperature. DFT can also misrank two forms, as r²SCAN puts rutile above anatase, and hcp Co above bcc.", "A partly filled 5f shell has several states in r²SCAN, and a calculation can end in one that is up to 0.1 eV per atom above the lowest, with another gap and another ranking of the magnetic orders. In our tests, r²SCAN's volumes for metals with moments on uranium, plutonium or americium ran from 6% too small to 15% too large.", "The ground state's moments on neptunium are the spins alone, without the orbital moments that spin–orbit coupling brings. The real moments on neptunium, and their order, may be quite different, and in many such metals they vanish.", "DFT can miss strong correlation in the 5f bands of neptunium, so the real states at the Fermi level may be quite different.", "r²SCAN can give a metal moments that are too large, or that the real one lacks, and can choose the wrong order."], "caution": "Some of these results are doubtful; see the notes after them.", "values": {"resistivity_300K_microohm_cm": null}, "structure": {"cell": {"a": 5.34}, "sites": [["Np", "4a", 0, 0, 0], ["H", "8c", 0.25, 0.25, 0.25]], "relaxed_in": "r²SCAN", "starting_structure": "a calculated one from the Materials Project"}, "ground_state": {"method": "r²SCAN", "program": "dft", "energy_above_hull_meV_per_atom": 20, "magnetic_order": "antiferromagnetic"}, "notes_on_the_results": {"notes": ["No value is given. Its Fermi surface has features that are too fine for the mesh. There were 2 runs, in which the phonons' mesh, the k-points and the Fermi surface's mesh stood for supercells of the following widths. At 14, 29 and 87 Å, the Fermi surface wasn't well resolved. At 14, 29 and 116 Å, the same happened. No larger mesh was tried, by our limits on a calculation's memory and time.", "The run's numbers follow all the same. They may be far off.", "The DFT code relaxed the crystal again in PBEsol, starting from the ground state's magnetic order, where its volume is 10.3% smaller. The moments within its atoms' spheres are 11% below the ground state's. Linear response gave its harmonic phonons and their coupling to each spin's electrons, on a mesh that stands for a supercell 14 Å wide.", "With the spins held as they came out, the Boltzmann equation gives a perfect crystal 53.9 μΩ cm from phonons at 300 K, as the inverse of its mean conductivity. It is 36.8 in the plane of a and b, and 736 along c. The mean free path, weighted by the current, is 6.29 nm.", "Carriers, in PBEsol: those of each spin have a plasma energy of 1.06 eV and 0.39 states per eV per atom, with λ = 0.095 and λ_tr = 0.10. λ_tr counts each collision by how much it turns the current.", "The two spins conduct alike along every direction, so the current isn't polarised.", "By Drude's formula, the resistivity is scaled from the plasma energies on the Fermi surface's mesh to the converged ones. On half as many points along each axis of that mesh, it differs by up to 8%. For a spin that carries much of the current, the density of states on the mesh for the Fermi surface is 18% below the converged one, so λ is probably about as much too low. These numbers are from the run at 14, 29 and 116 Å. At q = (0, 0, 0.25), q = (0.5, 0.5, 0.25) and q = (1.01, 0, 0.25) in the reciprocal axes of the cell that is given, where a distortion would double the magnetic cell, the phonons are merely interpolated, so an instability there could be missed.", "The remaining notes are on the crystal's structure and ground state.", "The crystal lies 20 meV per atom above another structure of this formula, one built by analogy with a form of ThH₂, in space group Fm-3m too but with its atoms arranged differently.", "In its magnetic order, a distortion strains the crystal by up to 1.5%, which is averaged out in the structure that is given.", "Spin–orbit coupling takes the ground state's density of states at the Fermi level from 0.28 to 0.35 per eV per atom."]}, "run_times": {"this_property": ["PBEsol single point, 2 runs (12 atoms, spin-polarised): 10 s (72 k-points) and 45 s (726 k-points) on 4 vCPUs (Intel Xeon).", "PBEsol relaxation (12 atoms, 256 k-points, spin-polarised, 8 steps): 24 s on 16 vCPUs (Intel Xeon).", "PBEsol DFPT electron–phonon coupling with its ground state and Boltzmann resistivity, 2 runs (12 atoms, 128 k-points, 16-point q-mesh, spin-polarised): 14 min (3,456-point fine k- and q-mesh) and 56 min (8,192-point fine k- and q-mesh) on 60 vCPUs (Intel Xeon).", "Together these used 70 vCPU-hours."]}}